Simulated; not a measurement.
{"formula": "MgInGaTe4", "space_group": "I-4", "property": "Pockels effect", "method": {"name": "r²SCAN perturbation theory for χ⁽²⁾, the Raman tensors and the Born charges, and r²SCAN+rVV10 finite displacements for the vibrations at Γ, in a clamped cell at 0 K and at low optical frequency", "program": "The DFT code, with our own scripts for combining those by Veithen, Gonze and Ghosez's formula", "known_error": "In our tests on ten bulk crystals with gaps over 1.5 eV in r²SCAN, a main entry was typically 16% from the measured one and 0.6 to 1.3 times it, but three or four times off against films of AlN and GaN, and other entries were rougher."}, "notes": ["r is in Voigt's notation, with x, y and z along a, b and c. Symmetry gives the entries that aren't listed, and all change sign in the inverted crystal.", "Each largest value is over all polarisations of the light and directions of the field. The field's sense, which isn't given, is the one that makes r positive, and its parts' signs follow that.", "A field E changes the refractive index n by −n³rE/2.", "The values leave out spin–orbit coupling.", "The remaining notes are on the crystal's structure and ground state.", "The gap in r²SCAN+rVV10 is typically 20 to 30% too narrow, by our tests.", "With spin–orbit coupling a gap in r²SCAN+rVV10 is usually too narrow, so it needn't be nearer the real one than the gap without."], "structure": {"cell": {"a": 6.189, "c": 12.177}, "sites": [["Mg", "2a", 0, 0, 0], ["In", "2c", 0, 0.5, 0.25], ["Ga", "2b", 0, 0, 0.5], ["Te", "8g", 0.2128, 0.2621, 0.6313]], "relaxed_in": "r²SCAN+rVV10", "starting_structure": "a calculated one, made by putting other elements into a structure from the Materials Project or the Crystallography Open Database and relaxing it with the learned potential PET-OMat"}, "values": {"largest_r_pm_per_V": 6.26, "largest_n3r_pm_per_V": 135, "largest_n3r_over_the_permittivity_along_the_field_pm_per_V": 13.0, "of_the_largest_r": {"light_polarised": "at θ = 58° from z and φ = −37° from x", "field": "at θ = 49° from z and φ = −35° from x", "electrons_part_pm_per_V": 5.8, "ions_part_pm_per_V": 0.46, "clamped_permittivity_along_the_field": 10.5, "vibrations_that_give_most": [{"frequency_cm-1": 155, "part_pm_per_V": -0.52, "kinetic_energy": "56% on Te and 44% on In"}, {"frequency_cm-1": 75, "part_pm_per_V": 0.51, "kinetic_energy": "69% on Te and 13% on In"}, {"frequency_cm-1": 72, "part_pm_per_V": 0.33, "kinetic_energy": "73% on Te, 14% on Ga and 11% on In"}]}, "r_pm_per_V": {"r63": -5.52, "r41": -5.01, "r51": 1.55, "r13": 1.5}, "electrons_parts_pm_per_V": {"r63": -4.9, "r41": -4.79, "r51": 1.41, "r13": 1.44}, "ions_parts_pm_per_V": {"r63": -0.62, "r41": -0.22, "r51": 0.14, "r13": 0.06}, "refractive_indices_for_light_polarised": {"across c": 2.775, "along c": 2.807}}, "ground_state": {"method": "r²SCAN+rVV10", "program": "dft", "energy_above_hull_meV_per_atom": 0, "magnetic_order": "none"}, "notes_on_the_results": {"notes": ["The electrons' response keeps r²SCAN's own gap, which is about 1.7 eV on its k-mesh, though a mesh can miss the band edges. The cell is clamped, as above its acoustic resonances, so the part that a piezoelectric strain adds is left out.", "The product n³r is largest for about the same light and field as r.", "The ratio of n³r to the clamped permittivity along the field is largest for about the same light and field as r."]}, "run_times": {"this_property": ["r²SCAN DFPT Raman tensors and χ⁽²⁾ with their ground state (7 atoms, 4×4×4 k-mesh, 6×6×6 k-mesh for the density and further k-points of its own for the field's response): 4.2 min on 16 vCPUs (AMD EPYC).", "r²SCAN+rVV10 finite-difference Γ-point phonons with their ground state (7 atoms, 75 k-points): 39 s on 16 vCPUs (AMD EPYC).", "r²SCAN DFPT permittivity and Born charges with their ground state (7 atoms, 75 k-points, 7×7×7 k-mesh for the density and further k-points of its own for the field's response): 74 s on 16 vCPUs (AMD EPYC).", "Together these used 98 vCPU-minutes."]}}